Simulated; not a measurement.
{"formula": "Y2V3Ge4", "space_group": "P2_1/c", "property": "altermagnetism and spin splitting", "method": {"name": "r²SCAN", "program": "dft", "known_error": "Its classing of a given order agreed with a second analysis for all 137 antiferromagnets in our tests, so it is as sure as the calculated order and structure."}, "notes": ["The remaining notes are on the crystal's structure and ground state.", "r²SCAN can give a metal moments that are too large, or that the real one lacks, and can choose the wrong order.", "r²SCAN's large moments on V made several metals' volumes over 5% too large in our tests."], "structure": {"cell": {"a": 7.004, "b": 7.026, "c": 6.864, "beta": 109.58}, "sites": [["Y", "4e", 0.3113, 0.1724, 0.4421], ["V", "2a", 0, 0, 0], ["V", "4e", 0.2434, 0.6655, 0.25], ["Ge", "4e", 0.0042, 0.6348, 0.8676], ["Ge", "4e", 0.4103, 0.547, 0.638]], "relaxed_in": "r²SCAN", "starting_structure": "a calculated one from the Alexandria database"}, "values": {"is_altermagnet": false, "largest_spin_moment_within_a_sphere_μB": 1.76, "best_other_order_less_best_altermagnet_meV_per_magnetic_atom": -53}, "ground_state": {"method": "r²SCAN", "program": "dft", "energy_above_hull_meV_per_atom": 0, "magnetic_order": "antiferromagnetic"}, "notes_on_the_results": {"notes": ["In the calculated order, spins are opposed in all of the V1–V2 pairs at 3.03 Å and in all at 3.07 Å. An element's sites are numbered as they come in the structure. The real crystal's pattern can be another.", "It isn't an altermagnet, since a translation takes one spin's atoms to the other's, which makes the two spins' bands the same at every k-point. Of the orders that were searched, the best altermagnet lies 53 meV per V higher. That compares the best order of each sort on the structure and k-points of the search's rougher runs, and so leaves out what each gains by relaxing."]}}